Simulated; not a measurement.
{"formula": "Ce3As2N2", "space_group": "C2/m", "property": "relaxed structure and formation energy", "method": {"name": "r²SCAN", "program": "dft", "known_error": "On compounds other than oxides and halides in our tests, it missed measured formation enthalpies by 0.06 eV per atom and volumes by 1.6% on average. Its competing phases and elements may have used any of our builds. Put on one zero, their energies agreed within 0.13 meV per atom in nine of ten, but about one magnetic run in fifty ended in another state."}, "notes": ["A learned potential took the relaxation's first steps, and DFT finished it. No distortion of lower symmetry was looked for, except any that an order of spins or orbitals brings, so the crystal may be unstable against one.", "The hull is built from a list of measured and predicted phases of these elements, in the same method. Most of those were relaxed by a learned potential and then loosely by DFT, which in a few left the potential's cell as it was.", "A label such as Ce1 counts that element's sites, in the structure's order.", "The formation energy is relative to fcc Ce, black As (not its usual form) and N₂ molecules.", "Our list of phases has no other structure of this formula, so none was compared."], "caution": "Some of these results are doubtful; see the notes after them.", "structure": {"cell": {"a": 12.378, "b": 3.951, "c": 7.046, "beta": 122.09}, "sites": [["Ce", "2a", 0, 0, 0], ["Ce", "4i", 0.1917, 0, 0.7474], ["As", "4i", 0.4361, 0, 0.6545], ["N", "4i", 0.204, 0, 0.0863]], "relaxed_in": "r²SCAN", "before_relaxation": {"source": "a calculated one from the Alexandria database", "space_group": "C2/m", "cell": {"a": 12.376, "b": 3.964, "c": 7.038, "beta": 121.74}, "sites": [["Ce", "2a", 0, 0, 0], ["Ce", "4i", 0.1919, 0, 0.7472], ["As", "4i", 0.4391, 0, 0.654], ["N", "4i", 0.2042, 0, 0.0883]]}}, "values": {"formation_energy_eV_per_atom": -1.576, "energy_above_hull_meV_per_atom": 19, "cohesive_energy_eV_per_atom": 5.47, "band_gap_eV": 0.47, "gap_is_direct": false, "least_direct_gap_eV": 0.53, "density_g_per_cm3": 6.8, "volume_Å3_per_atom": 20.85, "magnetic_order": "none", "dimensions_of_bonding": 3, "is_polar": false, "nearest_neighbours_Å": {"Ce–N": 2.26, "Ce–As": 2.9}, "neighbours": {"Ce1": "2 N at 2.26 Å (180° apart) and 4 As at 2.90 Å [CeN₂As₄ octahedron, angles 86 to 94°]", "Ce2": "3 N at 2.31 Å and 5 As (2 at 3.11, 1 at 3.42 and 2 at 3.48 Å)", "As": "7 Ce at 2.90 to 3.48 Å", "N": "4 Ce (1 at 2.26 and 3 at 2.31 Å)"}, "shortest_distances_of_other_pairs_Å": {"Ce–Ce": 3.63}, "lowest_mixture_of_other_formulas": [{"formula": "Ce3AsN3", "space_group": "C2/m", "share_of_atoms": 0.5, "formation_energy_eV_per_atom": -1.615, "structure_is_from": "Alexandria"}, {"formula": "CeAs", "space_group": "Fm-3m", "share_of_atoms": 0.286, "formation_energy_eV_per_atom": -1.752, "structure_is_from": "the Materials Project"}, {"formula": "CeAsN", "space_group": "Imm2", "share_of_atoms": 0.214, "formation_energy_eV_per_atom": -1.338, "structure_is_from": "Alexandria"}], "energy_above_that_mixture_meV_per_atom": 19}, "notes_on_the_results": {"notes": ["With a gap as narrow as this crystal's, r²SCAN can put the wrong valley lowest, as it does in Ge.", "Through its 4 As and 2 N, Ce1 shares faces with 2 Ce, edges with 8 Ce, and corners with 8 Ce (Ce–As–Ce 114 to 168°). Through its 5 As and 3 N, Ce2 shares faces with 4 Ce, edges with 9 Ce, and corners with 8 Ce.", "The relaxed crystal is itself among the listed phases, one from Alexandria.", "No moments survive from a start with parallel spins.", "The band gap is indirect, from a point near k = (0, 0.12, 0) to the zone-boundary point k = (1, 0, 0). The least direct gap lies at a point near k = (0, 0.11, 0). Here k is in the reciprocal axes of the conventional cell.", "In r²SCAN, a gap as narrow as this crystal's is often half the real one, or less."]}, "run_times": {"relaxation_and_ground_state": ["The learned potential PET-MAD, first guess at the structure, which DFT may not use (7 atoms): 13 s on 4 vCPUs (AMD EPYC).", "r²SCAN single point, 2 runs (7 atoms): 14 s (72 k-points, spin-polarised) and 38 s (360 k-points) on 4 vCPUs (Intel Xeon).", "r²SCAN single point (7 atoms, 288 k-points): 6 s on 16 vCPUs (Intel Xeon).", "r²SCAN relaxation (7 atoms, 135 k-points, 5 steps): 18 s on 4 vCPUs (Intel Xeon 6975P-C).", "r²SCAN single point with band energies, 2 runs (7 atoms, 192 k-points): 22 s (bands at 25 k-points) and 35 s (bands at 240 k-points) on 4 vCPUs (Intel Xeon).", "Together these used 11 vCPU-minutes."]}}